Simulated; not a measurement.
{"stack_from_the_bottom_up": "Rh(111) | about 3 S atoms per nm² | Rh(111)", "subject": "The electrical resistance and the adhesion of a join that holds foreign atoms, such as an etch, a precursor or the air leaves, as at the floor of a via in a chip's wiring.", "series": ["Conductors on both sides of about 3 S atoms per nm² (what changes is the conductor)", "S between two crystals of Rh(111) (what changes is its amount)", "About 3 foreign atoms per nm² between two crystals of Rh(111) (what changes is their element)"], "method": {"structure": "Plane-wave PAW r²SCAN in our DFT code, at 0 K, with a smooth cutoff centred on 450 eV and no spin–orbit coupling. The slab has 90 atoms and 56 Å², with vacuum beyond it and a dipole correction. Its crystals share one plane lattice, at which each bulk was relaxed along the normal. Each lead's outer planes keep that bulk's spacing, and the upper ones move as one block. The rest was relaxed with 16 k-points in the plane and 0.2 eV of Gaussian smearing, without spin.", "search": "The learned potentials PET-MAD-XS and PET-MAD proposed forms, in 1,395 relaxations and short anneals. Those varied each crystal's translation and twin, the foreign atoms' places, and the number of each lead's atoms at its face (by whole formula units), which come from or go to its bulk. 2 of 4 independent searches ended within 0.01 J/m² of PET-MAD's lowest. r²SCAN relaxed 14 forms, and the lowest that kept both leads' crystals whole is given, whose start PET-MAD had put 0.07 J/m² over its own. The faces, their orientation and the repeat were chosen, and the foreign atoms were kept at the join and from forming a gas's molecules, so their loss wasn't tried.", "resistance": "Landauer transmission at zero bias between two semi-infinite perfect crystals, from plane-wave PAW DFT in our DFT code, in r²SCAN, PBEsol and LAK (the meta-GGA of Lebeda, Aschebrock and Kümmel), all on one structure. The junction's potential comes from a slab of 180 atoms, with about 15 Å or more of each crystal, k-points that span 38 Å or more, a Gaussian smearing of 0.1 eV and no search for lower electronic states. Each crystal's potential comes from a bulk run of its own. The plane waves fade out smoothly around 450 eV in r²SCAN, 360 eV in PBEsol and 570 eV in LAK. The conductance per area, G, is averaged over the electrons' energies at 300 K, with the atoms at rest, and is summed over 100 inequivalent k-points in r²SCAN, on a fixed mesh of 14×14. With G₁ and G₂ the perfect crystals' ballistic conductances, the specific resistance is 1/G − (1/G₁ + 1/G₂)/2, a formula that takes the arriving electrons' directions to be randomised. 1 fΩ m² is 10⁻¹⁵ Ω m².", "adhesion": "The work of separation is the least that was found for a cut at the join, with the foreign atoms free to take any place on either face, so a fast crack may need more. The leads' atoms only relax after each such move, though that can rebuild a face. None comes from or goes to the bulk on parting, so the faces keep any vacancies of the join. The potentials relaxed 695 partings, and r²SCAN their best 6. Those came from two independent searches, whose works differed by 0.03 J/m² (0.9%). They tried other places for the foreign atoms only in cuts that ran among them or within about a plane of the nearest, though then from any depth, and only relaxed the other cuts. Each half keeps the stack's plane lattice, and was shaken and relaxed by r²SCAN, with no other search for reconstructions. The energies are single points with 28 k-points and 0.15 eV of smearing, extrapolated to none, each with a search for lower electronic states, which tries other magnetic orders in r²SCAN only. PBEsol and RPBE use r²SCAN's structures, scaled evenly to their own mean volume of the two leads."}, "checks_and_errors": {"resistance": "This method missed its lab check. On sharp joins of 27 pairs of elemental metals, the main method differed from the resistances measured in cold, mostly sputtered multilayers by a factor of 1.8 on average, with 16 too high, and several off by over threefold. A magnet counted by a quarter of the sum of its two spins' resistances. Without the 4 pairs that mix most in those samples the mean factor was 1.6. Where two pairs' measurements differ by over 75%, it ordered them rightly 83% of the time. Through a layer of h-BN it was many orders of magnitude under the one measurement, whose transferred sheet may not have been in clean contact. We found no usable measurement for a conducting liner, a residue or a compound's join. As a second code, SIESTA with TBtrans repeated 88 of our smaller junctions in PBEsol, on the same structures and by the same formula. Of those, 53 had a liner or residue, and 81 were drawn at random. It gave no result on 2 more. It hadn't finished 2 more. Our DFT code's whole resistance differed from SIESTA's by a median 1.9%, and by at most 17%.", "adhesion": "Works of adhesion missed our lab check, on 12 similar pairs, nearly all with Cu. Clean cells at 0 K differed from the measurements, most of which were made hot, by 99% of their size on average (10 too high).", "our_tests_of_these_stacks": "In 12 stacks, longer leads with refined k-points moved the resistance by under 4%, but by 9% through graphene. In eight, denser k-points moved the work by under 1%. The structure is far less sure. Nearly tied forms have differed twofold in resistance. In ten such joins a repeat of 1.6 to 2 times the area, with nearly the same amount, changed the resistance by a median 11% and by up to 33%. It changed the work by a median 11% and by up to 43%, except that the weakest join's doubled. Those changes include any misses of the searches. In 12 drawn at random, a search of twice the effort from another seed ended over 0.01 J/m² lower twice and higher twice, by up to 0.09 J/m² (about 4% of a typical work). ", "limits": "A join with foreign atoms is in the lowest form that was found with the conductors' faces free to rearrange, and not as a process would leave it. Leads of one conductor are aligned or twinned, so their clean join has no ordinary grain boundary and little or no resistance, whereas two conductors' has its own. The repeat is too small for wide islands. Semilocal functionals can make an oxide or a halide conduct too well."}, "layers_in_r²SCAN": {"lower Rh": {"crystal": "fcc", "surface_cells": 9, "principal_strains_in_the_plane_percent": [0.0, 0.0], "strain_along_the_normal_percent": 0.0}, "S": {"atoms": {"S": 2}, "atoms_per_nm2": 3.6, "range_of_their_heights_A": 0.0}, "upper Rh": {"crystal": "fcc", "surface_cells": 9, "principal_strains_in_the_plane_percent": [0.0, 0.0], "strain_along_the_normal_percent": 0.0, "least_angle_between_its_closest_rows_and_those_of_the_crystal_below_deg": 0, "orientation": "the lower lead's"}, "the_conductor's_atoms_at_the_join_beyond_two_perfect_faces": -2}, "resistance": {"by_method": {"r²SCAN": {"specific_resistance_fOhm_m2": 0.294, "conductance_per_fOhm_m2": 1.325, "perfect_crystal's_ballistic_conductance_per_fOhm_m2": 2.17, "percent_of_channels_reflected": 39.0, "change_in_the_resistance_on_every_other_k_point_percent": 3.3}, "PBEsol": {"specific_resistance_fOhm_m2": 0.298, "conductance_per_fOhm_m2": 1.317, "perfect_crystal's_ballistic_conductance_per_fOhm_m2": 2.17, "percent_of_channels_reflected": 39.2, "change_in_the_resistance_on_every_other_k_point_percent": 3.4}, "LAK": {"specific_resistance_fOhm_m2": 0.289, "conductance_per_fOhm_m2": 1.351, "perfect_crystal's_ballistic_conductance_per_fOhm_m2": 2.22, "percent_of_channels_reflected": 39.1, "change_in_the_resistance_on_every_other_k_point_percent": 2.0}}, "range_across_methods_as_percent_of_their_mean": 3.0, "what_it_adds_to_a_via_of_10_by_10_nm_in_r²SCAN_ohm": 2.94}, "adhesion": {"the weakest cut": {"work_of_separation_J_m2": {"r²SCAN": 3.34, "PBEsol": 3.72, "RPBE": 2.49}, "S_atoms_on_each_half": {"lower": 1, "upper": 1}, "outer_layers_of_each_relaxed_half_ending_at_its_face": {"lower": "9 Rh / 9 Rh / 1 S", "upper": "9 Rh / 7 Rh / 1 S"}, "work_functions_of_the_parted_faces_in_r²SCAN_eV": {"lower half": 5.2, "upper half": 5.07}}}, "other_low_forms": [{"upper_lead's_orientation": "turned by 180° about the normal from the given form's", "r²SCAN_energy_over_the_given_form_J_m2": 0.002, "r²SCAN_specific_resistance_fOhm_m2": 0.362}, {"r²SCAN_energy_over_the_given_form_J_m2": 0.011, "r²SCAN_specific_resistance_fOhm_m2": 0.253}], "with_copper_for_comparison": {"Cu(111) | about 3 S atoms per nm² | Cu(111)": {"specific_resistance_fOhm_m2": {"r²SCAN": 0.377, "PBEsol": 0.358, "LAK": 0.395}, "work_of_separation_J_m2": {"r²SCAN": 2.39, "PBEsol": 2.62, "RPBE": 1.65}}}, "bonds_and_charges_in_r²SCAN": {"S": {"its_atoms": {"S": {"atoms": 2, "mean_bader_charge_e": -0.34, "mean_hirshfeld_moment_muB": 0.0}}, "their_neighbours": {"S-S": {"shortest_A": 3.5}, "S-Rh": {"shortest_A": 2.28, "within_2.96_A": {"for_each_atom": 7.0, "mean_A": 2.47}}}, "the_leads'_atoms_that_it_touches_beyond_that_range": {"Rh": {"atoms": 13, "mean_bader_charge_e": 0.06, "mean_hirshfeld_moment_muB": -0.01}}}, "the leads' deeper relaxed planes": {"lower Rh": {"Rh": {"atoms": 18, "mean_bader_charge_e": 0.0, "mean_hirshfeld_moment_muB": -0.05}}, "upper Rh": {"Rh": {"atoms": 14, "mean_bader_charge_e": 0.0, "mean_hirshfeld_moment_muB": -0.07}}}, "net_bader_charge_e_per_nm2": {"S": -1.2}}, "notes": ["From the bottom up, the repeat's layers of atoms around the S are 9 Rh / 7 Rh + 2 S / 9 Rh, with 2.2 and 2.2 Å between their mean heights. The plane there that the fewest bonds between the leads' atoms cross has 70% as many as in the lower crystal, counting a bond as fading from 2.77 to 3.09 Å.", "On parting, 1 Rh of the leads moved by over 1 Å (up to 1.3), and the work includes whatever that rebuilding gains.", "r²SCAN found moments of up to 0.4 μB in the stack, 0.4 μB in the lower half and 0.8 μB in the upper half, counting the slab's far faces. The other methods' single points lost them, so those moments may be an artefact of r²SCAN."], "structure": {"about": "The relaxed slab. Its first 18 atoms and its next 18 are perfect crystal, which the lower and the upper lead continue.", "cell_A": [[8.0623, 0.0, 0.0], [-4.0312, 6.9822, 0.0], [0.0, 0.0, 33.0]], "atoms_A": [["Rh", 2.687, 3.103, 8.694], ["Rh", 1.344, 5.431, 8.694], ["Rh", 4.031, 0.776, 8.694], ["Rh", 5.375, 3.103, 8.694], ["Rh", 4.031, 5.431, 8.694], ["Rh", 6.719, 0.776, 8.694], ["Rh", 0.0, 3.103, 8.694], ["Rh", -1.344, 5.431, 8.694], ["Rh", 1.344, 0.776, 8.694], ["Rh", 1.344, 3.879, 6.5], ["Rh", 0.0, 6.206, 6.5], ["Rh", 2.687, 1.552, 6.5], ["Rh", 4.031, 3.879, 6.5], ["Rh", 2.687, 6.206, 6.5], ["Rh", 5.375, 1.552, 6.5], ["Rh", -1.344, 3.879, 6.5], ["Rh", -2.687, 6.206, 6.5], ["Rh", 0.0, 1.552, 6.5], ["Rh", 1.33, 2.337, 24.105], ["Rh", -0.013, 4.664, 24.105], ["Rh", 2.674, 0.01, 24.105], ["Rh", 4.018, 2.337, 24.105], ["Rh", 2.674, 4.664, 24.105], ["Rh", 5.362, 0.01, 24.105], ["Rh", -1.357, 2.337, 24.105], ["Rh", -2.701, 4.664, 24.105], ["Rh", -0.013, 0.01, 24.105], ["Rh", 2.674, 1.561, 26.299], ["Rh", 1.33, 3.889, 26.299], ["Rh", -0.013, 6.216, 26.299], ["Rh", 5.362, 1.561, 26.299], ["Rh", 4.018, 3.889, 26.299], ["Rh", 2.674, 6.216, 26.299], ["Rh", -0.013, 1.561, 26.299], ["Rh", -1.357, 3.889, 26.299], ["Rh", -2.701, 6.216, 26.299], ["Rh", 6.704, 0.769, 15.287], ["Rh", 5.449, 3.061, 15.127], ["Rh", 3.992, 5.404, 15.277], ["Rh", 1.305, 0.799, 15.233], ["Rh", 0.001, 3.119, 15.287], ["Rh", -1.398, 5.471, 15.304], ["Rh", 3.97, 0.804, 15.305], ["Rh", 2.692, 3.151, 15.276], ["Rh", 1.293, 5.46, 15.3], ["Rh", 5.364, 1.529, 13.042], ["Rh", 4.041, 3.874, 13.057], ["Rh", 2.679, 6.205, 13.086], ["Rh", -0.012, 1.561, 13.074], ["Rh", -1.328, 3.902, 13.045], ["Rh", -2.692, 6.21, 13.074], ["Rh", 2.683, 1.556, 13.075], ["Rh", 1.342, 3.89, 13.085], ["Rh", -0.006, 6.211, 13.071], ["Rh", 4.033, 2.324, 10.857], ["Rh", 2.694, 4.651, 10.862], ["Rh", 1.352, 6.973, 10.868], ["Rh", -1.335, 2.322, 10.872], ["Rh", -2.683, 4.655, 10.857], ["Rh", 0.001, -0.002, 10.867], ["Rh", 1.346, 2.327, 10.867], ["Rh", 0.013, 4.651, 10.869], ["Rh", 2.684, 0.002, 10.869], ["Rh", -0.094, 4.692, 17.533], ["Rh", -3.979, 6.945, 17.465], ["Rh", -1.222, 2.26, 17.485], ["Rh", 1.405, 2.303, 17.466], ["Rh", 2.516, 4.756, 17.529], ["Rh", 5.299, 0.067, 17.534], ["Rh", 4.669, 3.52, 17.458], ["Rh", -1.351, 3.842, 19.727], ["Rh", -2.637, 6.186, 19.69], ["Rh", 0.036, 1.533, 19.696], ["Rh", 1.338, 3.872, 19.713], ["Rh", 0.029, 6.193, 19.759], ["Rh", 2.733, 1.523, 19.69], ["Rh", 3.971, 3.916, 19.848], ["Rh", 2.694, 6.218, 19.714], ["Rh", 5.407, 1.579, 19.729], ["Rh", -0.01, 3.103, 21.926], ["Rh", -1.351, 5.438, 21.932], ["Rh", 1.337, 0.782, 21.933], ["Rh", 2.666, 3.095, 21.954], ["Rh", 1.341, 5.433, 21.937], ["Rh", 4.022, 0.781, 21.933], ["Rh", 5.355, 3.116, 21.944], ["Rh", 4.029, 5.456, 21.954], ["Rh", 6.715, 0.787, 21.927], ["S", -2.232, 5.483, 17.496], ["S", 3.551, 1.53, 17.497]]}, "run_times": ["r²SCAN relaxation of a bulk crystal, in our DFT code (1 atoms): 4 s on 8 vCPUs (AMD EPYC).", "r²SCAN relaxation of the bulk crystals on their common plane lattice, in our DFT code (1 atoms): 7 s on 8 vCPUs (AMD EPYC).", "search for the stack's forms with the learned potentials PET-MAD-XS and PET-MAD, 4 runs (90 atoms): 1,458 to 2,250 s each on 16 vCPUs (AMD EPYC).", "r²SCAN relaxation of the stack, in our DFT code, 14 runs (89 to 92 atoms): 296 to 969 s each on 16 vCPUs (AMD EPYC, Intel Xeon, Intel Xeon 6975P-C).", "r²SCAN single point of a strained bulk crystal, in our DFT code (1 atoms): 16 s on 8 vCPUs (AMD EPYC).", "r²SCAN single point, in our DFT code, 6 runs (44 to 90 atoms): 703 to 5,680 s each on 16 vCPUs (AMD EPYC, Intel Xeon).", "search for the weakest cut with the learned potentials PET-MAD-XS and PET-MAD, 2 runs (90 atoms): 135 to 140 s each on 16 vCPUs (Intel Xeon).", "r²SCAN relaxation of one of the parted halves, in our DFT code, 13 runs (36 to 54 atoms): 73 to 786 s each on 16 vCPUs (AMD EPYC, Intel Xeon).", "PBEsol relaxation of a bulk crystal, in our DFT code (1 atoms): 9 s on 8 vCPUs (AMD EPYC).", "PBEsol single point, in our DFT code, 2 runs (44 to 46 atoms): 201 to 221 s each on 16 vCPUs (Intel Xeon).", "RPBE relaxation of a bulk crystal, in our DFT code (1 atoms): 6 s on 8 vCPUs (AMD EPYC).", "RPBE single point, in our DFT code, 2 runs (44 to 46 atoms): 317 to 606 s each on 16 vCPUs (Intel Xeon).", "PBEsol single point, in our DFT code (90 atoms): 548 s on 32 vCPUs (Intel Xeon).", "RPBE single point, in our DFT code (90 atoms): 2,153 s on 32 vCPUs (Intel Xeon).", "r²SCAN transmission in our DFT code, 3 runs (180 atoms): 92 to 116 s each on one H100.", "PBEsol transmission in our DFT code (180 atoms): 116 s on one H100.", "LAK transmission in our DFT code (180 atoms): 142 s on one H100."]}